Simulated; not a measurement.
{"formula": "RhBO3", "space_group": "R-3c", "property": "surface energy and band edges", "of": {"face": "(1 0 -1 1)", "terminations": ["half a plane of BO, with O at 0.79 Å beneath it as cut", "half a plane of BO, with O at 0.80 Å beneath it as cut"]}, "method": {"name": "r²SCAN on a slab, with HSE06 for the band edges that are marked so", "program": "dft", "known_error": "In our tests on ten faces, ionisation energies were on average 0.4 eV off in HSE06 and 0.8 in r²SCAN, and up to 1.1 and 1.7 too low (MgO), and seven faces' affinities 0.3 and 0.4 eV off on average, and up to 0.9 and 1.2; the surface energy is untested."}, "notes": ["The band edges are the crystal's own, and leave out the face's states in the gap, which either side may hold.", "The cut leaves half of one plane on each side, and a face that ends in a whole plane can have very different values.", "The cut breaks 12.9 Rh–O (2.04 Å) and 4.3 B–O (1.37 Å) bonds per nm², for the two new faces together.", "The slab's two sides differ, so its energy and stress are their means, and any pair of numbers is in the order of the terminations.", "The slab is bare and stoichiometric. A learned potential (PET-OMat) chose its cut and starting positions, from which r²SCAN relaxed it, with its middle held. A reconstruction may have been missed.", "The remaining notes are on the crystal's structure and ground state.", "In our tests on compounds of Rh, Ir, Pd, Pt or Au with oxygen or a halogen, the gap in r²SCAN was typically 30 to 50% narrower than HSE06's, which may itself be too wide."], "caution": "Some of these results are doubtful; see the notes after them.", "values": {"mean_surface_energy_J_per_m2": 2.2, "ionisation_energy_eV": [6.27, 6.21], "electron_affinity_eV": [4.68, 4.62], "ionisation_energy_hse06_eV": [7.17, 7.1], "electron_affinity_hse06_eV": [4.04, 3.97], "filled_surface_states_above_valence_top_eV": 0.78, "empty_surface_states_below_conduction_bottom_eV": 0.7, "mean_tensile_surface_stress_averaged_over_directions_N_per_m": -1.3, "outer_atoms_move_out_from_slab_middle_A": [{"O": -0.04, "B": -0.56}, {"O": -0.04, "B": -0.56}]}, "structure": {"cell": {"a": 4.651, "c": 14.433}, "sites": [["Rh", "6b", 0, 0, 0], ["B", "6a", 0, 0, 0.25], ["O", "18e", 0.295, 0, 0.25]], "relaxed_in": "r²SCAN", "starting_structure": "a calculated one from the Materials Cloud three-dimensional crystals database, as copied in the data set Massive Atomic Diversity", "slab": {"atoms": 100, "thickness_A": 19.4, "surface_cell": {"a": 5.51, "b": 8.58, "gamma": 100.6}}}, "ground_state": {"method": "r²SCAN", "program": "dft", "energy_above_hull_meV_per_atom": 0, "magnetic_order": "none"}, "notes_on_the_results": {"notes": ["Relaxing forms new B–O bonds of 1.46 Å in place of severed ones.", "It moves B atoms by up to 1.1 Å, so the values are of a face that has rearranged, and may no longer end as it was cut.", "The slab has a gap of at most 0.2 eV, because its faces have states of their own or charge passes between them. Moments or a larger reconstruction could widen the gap and lower the energy.", "The face's states suggest that broken B–O bonds are left dangling, and a face that rebonds can have a far lower energy and other band edges.", "HSE06 was run on a mesh that is coarse for a slab with no gap, so its band edges are less sure.", "Another cut of this face, which the learned potential puts about as low or lower, wasn't calculated to the end or failed a check."]}, "run_times": {"this_property": ["The learned potential PET-OMat, first guess at the structure, which DFT may not use (10 atoms): 10 s on 4 vCPUs (AMD EPYC).", "The learned potential PET-OMat, screening and relaxations of candidate slabs, 3 runs (at most 128 atoms): from 73 s (1 face) to 11 min (13 faces) on 16 vCPUs, summing to 14 min.", "r²SCAN relaxation in a fixed cell (40 atoms, 12 k-points, cell with vacuum, 6 steps): 39 s on 4 vCPUs (Intel Xeon 6975P-C).", "r²SCAN single point, 2 runs: 13 s (10 atoms, 364 k-points) and 71 s (40 atoms, 28 k-points, cell with vacuum) on 4 vCPUs (Intel Xeon Platinum 8488C).", "r²SCAN relaxation in a fixed cell, 6 runs (cell with vacuum): from 23 s (60 atoms, 20 k-points, 4 steps) to 3.9 min (100 atoms, 35 k-points, 6 steps) on 16 vCPUs (AMD EPYC), summing to 8.4 min.", "r²SCAN single point, 14 runs: from 9 s (20 atoms, 196 k-points) to 5.5 min (100 atoms, 70 k-points, cell with vacuum) on 16 vCPUs (AMD EPYC), summing to 20 min.", "r²SCAN single point, 3 runs: from 10 s (10 atoms, 140 k-points) to 23 s (40 atoms, 12 k-points, cell with vacuum) on 4 vCPUs (AMD EPYC), summing to 51 s.", "r²SCAN single point with band energies, 3 runs (cell with vacuum): from 36 s (60 atoms, 28 k-points, bands at 22 k-points) to 6.1 min (100 atoms, 70 k-points, bands at 29 k-points) on 16 vCPUs (AMD EPYC), summing to 8.4 min.", "r²SCAN single point with band energies, 2 runs (10 atoms, bands at 1 k-point): 4 s (100 k-points) and 6 s (108 k-points) on 4 vCPUs (AMD EPYC).", "HSE06 single point with band energies (10 atoms, 100 k-points, bands at 2 k-points): 13 s on 16 vCPUs (AMD EPYC).", "HSE06 single point, 3 runs (cell with vacuum): from 55 s (40 atoms, 12 k-points) to 2.8 min (60 atoms, 12 k-points) on 16 vCPUs (AMD EPYC), summing to 5.3 min.", "Together these used 15 vCPU-hours.", "These runs were for 4 cuts of its faces together."]}}